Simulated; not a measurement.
{"formula": "TeSO5", "space_group": "P-1", "property": "Seebeck coefficient against doping and temperature", "of": {"carriers": "holes"}, "method": {"name": "Boltzmann equation at a constant relaxation time, on HSE06's bands with spin–orbit coupling, as our own script fitted them to its levels and r²SCAN's", "program": "The DFT code and BoltzTraP2 26.3.1", "known_error": "In our only tests with gaps over 1 eV in r²SCAN, on three oxides and TiCoSb, whose gaps reach 2.2 eV, it fell short of all 14 measured coefficients, typically by a third."}, "notes": ["BoltzTraP2 interpolated the bands from 57 k-points that symmetry leaves distinct, and misses further points near the edges by about 3 meV.", "Each mass is that of one parabolic band with as many holes and the same conductivity or Seebeck coefficient.", "The values without an axis are for grains of all orientations side by side. In so low a symmetry the axes are the conductivity's principal ones, which are found anew at each doping and temperature.", "While one sign of carrier conducts, the coefficient depends on how the relaxation time changes with energy, and not on its length. The second set of values has scattering in proportion to the density of states, which in doped crystals missed measurements by more, nearly always falling short, and sometimes had the wrong sign.", "Doping only moves the Fermi level in the static crystal's bands, which is crude at 10²¹ per cm³. Phonon drag and polarons are left out, and whether the crystal can be so doped or so heated isn't calculated.", "The remaining notes are on the crystal's structure and ground state.", "The gap in r²SCAN+rVV10 is typically 20 to 30% too narrow, by our tests.", "With spin–orbit coupling a gap in r²SCAN+rVV10 is usually too narrow, so it needn't be nearer the real one than the gap without."], "caution": "Some of these results are doubtful; see the notes after them.", "structure": {"cell": {"a": 8.175, "b": 8.328, "c": 11.792, "alpha": 82.3, "beta": 71.02, "gamma": 81.26}, "sites": [["Te", "2i", 0.0516, 0.2233, 0.2242], ["Te", "2i", 0.0714, 0.8195, 0.1577], ["Te", "2i", 0.4039, 0.2533, 0.3458], ["Te", "2i", 0.4321, 0.6904, 0.2626], ["S", "2i", 0.1869, 0.3448, 0.601], ["S", "2i", 0.2234, 0.8304, 0.5237], ["S", "2i", 0.2468, 0.388, 0.9565], ["S", "2i", 0.3087, 0.8962, 0.8799], ["O", "2i", 0.0293, 0.8614, 0.5887], ["O", "2i", 0.0819, 0.4856, 0.6545], ["O", "2i", 0.1108, 0.1892, 0.6717], ["O", "2i", 0.1246, 0.9221, 0.8781], ["O", "2i", 0.1403, -0.0041, 0.2154], ["O", "2i", 0.1725, 0.3394, 0.4757], ["O", "2i", 0.1711, 0.5264, 0.0252], ["O", "2i", 0.1991, 0.2313, 0.0376], ["O", "2i", 0.2009, 0.3832, 0.8478], ["O", "2i", 0.2284, 0.6719, 0.2203], ["O", "2i", 0.2583, 0.2749, 0.2438], ["O", "2i", 0.2417, 0.7012, 0.4413], ["O", "2i", 0.2905, 0.9751, 0.4521], ["O", "2i", 0.304, 0.878, 0.0087], ["O", "2i", 0.3024, 0.769, 0.6184], ["O", "2i", 0.3727, 0.3243, 0.5869], ["O", "2i", 0.3914, 0.7377, 0.8286], ["O", "2i", 0.4085, 0.0259, 0.8118], ["O", "2i", 0.446, 0.3749, 0.917], ["O", "2i", 0.4547, 0.4713, 0.3196]], "relaxed_in": "r²SCAN+rVV10", "starting_structure": "a calculated one from the Materials Project"}, "values": {"net_doping_per_cm3": [1e+18, 1e+19, 1e+20, 1e+21], "seebeck_coefficient_microvolt_per_K": {"300 K": [655, 456, 260, 74], "600 K": [736, 538, 340, 151], "900 K": [787, 589, 391, 198]}, "seebeck_coefficient_with_scattering_by_density_of_states_microvolt_per_K": {"300 K": [586, 389, 195, 24], "600 K": [684, 486, 288, 101], "900 K": [740, 542, 344, 152]}, "seebeck_coefficient_by_axis_microvolt_per_K": {"best conducting": {"300 K": [652, 453, 256, 62], "600 K": [722, 523, 325, 131], "900 K": [769, 570, 372, 178]}, "second": {"300 K": [662, 464, 269, 94], "600 K": [752, 553, 356, 167], "900 K": [796, 598, 400, 205]}, "third": {"300 K": [653, 455, 260, 79], "600 K": [754, 556, 359, 177], "900 K": [817, 619, 421, 232]}}, "conductivity_over_relaxation_time_1e18_per_ohm_m_s": {"300 K": [0.0042, 0.041, 0.39, 2.4], "600 K": [0.002, 0.019, 0.19, 1.5], "900 K": [0.0013, 0.013, 0.12, 1.1]}, "conductivity_over_relaxation_time_by_axis_1e18_per_ohm_m_s": {"best conducting": {"300 K": [0.007, 0.07, 0.66, 3.9], "600 K": [0.0031, 0.031, 0.3, 2.2], "900 K": [0.0018, 0.018, 0.18, 1.5]}, "second": {"300 K": [0.0033, 0.033, 0.31, 2.0], "600 K": [0.0017, 0.017, 0.17, 1.4], "900 K": [0.0012, 0.012, 0.12, 1.1]}, "third": {"300 K": [0.0021, 0.021, 0.2, 1.2], "600 K": [0.0011, 0.011, 0.1, 0.83], "900 K": [0.00077, 0.0077, 0.076, 0.69]}}, "fermi_level_below_the_valence_band_top_eV": {"300 K": [-0.14, -0.08, -0.02, 0.05], "600 K": [-0.36, -0.24, -0.12, 0.01], "900 K": [-0.59, -0.41, -0.23, -0.04]}, "conductivity_mass_in_electron_masses": {"300 K": [6.8, 6.8, 7.2, 12], "600 K": [14, 14, 15, 19], "900 K": [22, 22, 23, 26]}, "seebeck_mass_in_electron_masses": {"300 K": [3.5, 3.5, 3.4, 2.6], "600 K": [3.3, 3.3, 3.3, 3.1], "900 K": [3.2, 3.2, 3.2, 3.1]}, "highest_power_factor_over_relaxation_time_1e10_W_per_m_K2_s": {"300 K": 3.0, "600 K": 3.6, "900 K": 4.3}, "doping_at_that_power_factor_per_cm3": {"300 K": 2e+20, "600 K": 6e+20, "900 K": 1e+21}, "seebeck_coefficient_at_that_power_factor_microvolt_per_K": {"300 K": 193, "600 K": 193, "900 K": 198}, "gap_of_these_bands_eV": 4.71}, "ground_state": {"method": "r²SCAN+rVV10", "program": "dft", "energy_above_hull_meV_per_atom": 0, "magnetic_order": "none"}, "notes_on_the_results": {"notes": ["The holes are so heavy that they may hop rather than move in bands, which the calculation assumes.", "The bands are r²SCAN's, corrected by a fit to HSE06's own levels at 48 k-points. Near the edges the fit misses a point that is left out of it by about 8 meV, on average.", "The bands have a gap of 4.71 eV, against a gap of 3.79 eV in r²SCAN with spin–orbit coupling.", "Within 0.3 eV of their top, the valence bands have maxima at the zone-boundary point k = (0.5, 0, 0.5) (one valley), at the zone-boundary point k = (0, 0.5, 0.5) (one valley, 0.10 eV lower), at the zone-boundary point k = (0.5, 0.5, 0.5) (one valley, 0.15 eV lower), at a point near k = (−0.15, 0.23, 0.22) (2 valleys, 0.19 eV lower) and further off at other points. Here k is in the reciprocal axes of the conventional cell. Near the valence band's top the fit misses one of HSE06's own levels by 32 meV, so a valley there may be only the fit's, and the holes' masses and coefficients may be well off. Valleys with a barrier of under 15 meV between them count as one.", "The highest power factor is sought among the dopings of 10¹⁷ to 10²¹ per cm³ that give the coefficient the carriers' own sign, and leave the Fermi level within 0.5 eV of the gap. At 900 K it is still rising at one of those limits.", "The remaining notes are on the crystal's structure and ground state.", "The ground state's band edges weren't searched for again with spin–orbit coupling, so its gap with that may be too wide."]}, "run_times": {"this_property": ["r²SCAN single point, 2 runs (56 atoms): 15 s (18 k-points) and 34 s (72 k-points) on 16 vCPUs (AMD EPYC).", "r²SCAN single point with band energies, 3 runs (56 atoms, 18 k-points): from 33 s (bands at 45 k-points) to 66 s (bands at 96 k-points) on 16 vCPUs (AMD EPYC), summing to 2.3 min.", "r²SCAN+SOC single point with band energies, 4 runs (56 atoms, 18 k-points): from 54 s (bands at 6 k-points) to 2.1 min (bands at 28 k-points) on 16 vCPUs (AMD EPYC), summing to 6.9 min.", "Gaussian-process model of a hybrid's correction to the bands, 4 runs: 1 to 2 s each on 4 vCPUs, summing to 6 s.", "HSE06+SOC single point with band energies, 7 runs (56 atoms, 8 k-points, bands at 6 k-points, light settings): 4.0 to 9.5 min each on 32 vCPUs, summing to 47 min.", "BoltzTraP2, band interpolation and Boltzmann transport (56 atoms, 32 bands, 57 irreducible k-points): 4 s on 4 vCPUs (AMD EPYC).", "BoltzTraP2, band interpolation and search for valleys (56 atoms, 32 bands, 57 irreducible k-points): 2 s on 4 vCPUs (AMD EPYC).", "Together these used 28 vCPU-hours."]}}